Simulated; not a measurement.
{"material": "amorphous SiO₂/largely crystalline HfO₂ with an oxide layer of 75% Pm and 25% W", "family": "dipole layers between amorphous silica and largely crystalline hafnia", "design": {"dopant": "W", "codopant": "Pm", "share": 75}, "added_cations_1e14_per_cm2": {"Pm": 5.44, "W": 1.81}, "method": "Learned potentials made this structure. NEP89 quenched the two films, and PET-MAD relaxed them, and then, with every mass set to 25 u, melted the middle of the stack at 5000 K, held it at 3200 K for 4.5 ps, cooled it to 1400 K in 9 ps and then to 100 K, and relaxed it. r²SCAN in our DFT code at 500 eV (PAW, Γ point, dipole correction) then relaxed it for up to 12 steps, towards 0.12 eV/Å. Atoms tagged 0 stayed where the potentials put them, and those tagged 2 moved as one body. The undoped stacks' and crystalline oxides' values were calculated beforehand in our DFT code, with the same PAW files. A threshold shift is the vacuum step of a blank, which is the same stack with a layer of HfO₂, less this stack's. The learned potential is poor for open 4f shells, so it melted La in place of Pm, and only the DFT relaxation tells the two apart. There Pm is trivalent, with its 4f electrons held in the core, so their levels are left out of the gap.", "check_against_measurements": "This method missed its check: for six elements, differences between mean shifts were 0.32 V off, where 0.25 was allowed and predicting no change gives 0.44. That supports a large change's direction, and not its size. The other quantities are unchecked. No measured shift was compared for Pm. No measured shift was compared for W.", "limits": "There is no silicon channel, gate metal or fixed charge, and the layer was put at the interface by hand. The potentials have no explicit long-range electrostatics. PET-MAD's energies favour large dipoles more than r²SCAN's do, so it probably exaggerates differences between layers. The slab's free faces can set its gap. The melt's height is fixed by an assumed volume for each oxide, which the added thickness mostly repeats.", "note": "This is one small glass. Its step scatters from glass to glass by 0.6 to 1.2 V, depending on the layer, so only the mean of many is a prediction. A state's shares are as our DFT code divides it among the atoms, and another division would give other shares.", "caution": "Some of these results are doubtful; see the notes after them.", "zero_of_the_shifts": "The blank only adds HfO₂ to HfO₂, which should shift nothing, yet its vacuum step lies 0.26 ± 0.05 V from that of the stack with no layer, for an unknown cause. So the zero of these shifts is unsure by about that much, and those from the blank were mostly more negative than the measured ones.", "threshold_shift_of_all_cells_V": {"mean": -0.418, "standard_error": 0.075, "cells": 128, "mean_from_the_stack_with_no_layer": -0.153}, "r2SCAN": {"vacuum_step_hafnia_less_silica_eV": -0.286, "slab_gap_eV": 3.933, "highest_filled_state_shares": {"O": 0.94, "Si": 0.0, "Hf": 0.01, "Pm": 0.04, "W": 0.0}, "lowest_empty_state_shares": {"O": 0.65, "Si": 0.33, "Hf": 0.0, "Pm": 0.01, "W": 0.01}, "threshold_shift_V": -1.322, "largest_force_left_eV_per_angstrom": 0.088, "dopants": {"Pm": {"effective_coordination_number": 5.4, "oxygen_bond_angstrom": 2.359, "share_of_its_oxygens_on_Si": 0.41, "share_of_its_oxygens_on_Hf": 0.27}, "W": {"effective_coordination_number": 3.9, "oxygen_bond_angstrom": 1.777, "share_of_its_oxygens_on_Si": 0.0, "share_of_its_oxygens_on_Hf": 0.38}}, "Si_O_Si_bridges": 43, "oxygens_on_one_Si": 9, "O_O_bonds": 0}, "structure_from_the_learned_potentials": {"cell_angstrom": [10.5, 10.5, 30.0], "elements": "O O O Si O Si O Si O O O Si Si O Si O Si O O Si O O O Si Si O O O Si Si O Si O Si O Si O Si O Si O O Si O Si O O O O Si O O O O O O O O O O Si O Si O Si O O O O O Si O Hf Hf O Hf O O O O O O Hf O Hf Hf O Hf O Hf O O O O O Hf Hf Hf O O Hf O Hf O O O O Hf Hf O O O Hf O O O Hf O O Hf O O O Hf O O O O O O Hf O Hf O O O Hf O O Hf O O Hf O Pm Pm O O O O O O Pm W Pm O O O O O W O Pm Pm O O O", "tags": "11101001101000111110100100000011100101010110010010110101001111001000111022211212212212111122111211121212112121212212112221222121211121221212122111111111111111111111111", "positions_angstrom": [[2.637, 5.931, 10.209], [1.048, 1.383, 14.0], [2.3, 9.73, 10.193], [3.048, 6.274, 8.655], [5.774, 5.529, 9.788], [3.704, 4.766, 6.189], [3.866, 1.414, 7.7], [3.541, 10.4, 11.074], [7.49, 10.046, 11.201], [5.513, 8.206, 5.575], [7.063, 5.686, 12.11], [8.765, 9.824, 6.507], [5.03, 0.634, 8.517], [2.208, 0.648, 5.751], [2.361, 7.842, 14.163], [4.577, 0.503, 9.99], [5.617, 7.028, 9.194], [7.81, 8.26, 15.679], [8.89, 1.601, 9.983], [8.962, 6.721, 6.699], [4.535, 6.436, 12.031], [8.94, 5.704, 7.978], [10.147, 10.12, 5.663], [2.921, 6.09, 11.839], [7.987, 1.631, 8.494], [7.657, 6.452, 5.728], [0.04, 3.918, 9.136], [5.44, 9.821, 7.625], [5.764, 9.775, 6.018], [8.961, 4.293, 8.775], [4.703, 9.462, 11.801], [6.233, 8.988, 11.488], [0.989, 1.403, 9.275], [3.611, 1.467, 6.099], [2.461, 5.691, 5.586], [5.899, 6.547, 12.901], [8.666, 0.412, 7.697], [10.363, 1.907, 13.011], [1.766, 6.825, 7.833], [1.024, 10.251, 9.338], [6.324, 6.992, 7.772], [8.073, 4.324, 10.118], [1.879, 0.27, 14.979], [6.371, 1.542, 8.567], [6.106, 6.777, 6.167], [9.53, 0.633, 12.398], [8.414, 3.063, 7.845], [5.112, 5.533, 5.763], [1.941, 6.633, 15.164], [1.471, 6.856, 6.224], [6.325, 8.094, 10.16], [10.109, 9.833, 10.121], [4.819, 0.511, 5.423], [5.629, 2.573, 14.581], [8.879, 8.308, 7.104], [5.878, 3.452, 11.559], [3.632, 4.993, 7.81], [3.628, 3.132, 5.777], [2.165, 7.357, 12.582], [0.421, 2.615, 11.578], [8.98, 0.142, 10.985], [9.62, 6.256, 14.643], [1.202, 9.896, 6.169], [1.726, 8.403, 5.69], [6.637, 4.667, 10.882], [1.096, 9.805, 7.774], [4.09, 7.516, 8.853], [7.354, 10.024, 5.691], [9.546, 3.067, 13.729], [3.005, 1.017, 12.024], [0.143, 2.53, 10.022], [10.402, 6.494, 5.957], [4.168, 9.416, 24.143], [9.425, 9.411, 24.155], [5.315, 0.663, 24.577], [3.145, 9.498, 20.422], [3.48, 0.552, 14.892], [0.388, 2.411, 22.759], [10.033, 2.082, 19.411], [5.64, 5.915, 22.758], [5.311, 4.165, 24.572], [4.188, 7.666, 20.525], [4.164, 5.912, 24.143], [8.171, 2.411, 22.572], [5.839, 0.633, 19.325], [1.506, 0.663, 23.041], [7.004, 4.148, 20.94], [0.544, 7.834, 19.186], [5.82, 5.923, 14.364], [8.089, 5.919, 20.492], [0.391, 9.412, 22.76], [8.166, 5.914, 22.572], [1.857, 9.35, 18.758], [1.457, 5.943, 19.04], [1.738, 4.053, 20.846], [1.5, 7.661, 23.037], [5.64, 4.198, 18.99], [3.151, 2.352, 20.429], [6.952, 7.678, 20.959], [2.874, 0.667, 24.516], [0.708, 0.607, 18.477], [0.068, 7.657, 24.57], [3.038, 5.904, 20.367], [5.31, 7.663, 24.574], [5.33, 4.112, 17.054], [9.99, 7.379, 17.46], [8.129, 0.663, 24.534], [5.551, 7.739, 18.975], [4.165, 2.412, 24.145], [10.018, 9.733, 19.562], [2.914, 5.909, 22.554], [9.379, 4.456, 19.954], [1.502, 4.161, 23.038], [2.919, 9.424, 22.555], [4.428, 0.679, 20.846], [5.646, 9.416, 22.764], [8.381, 2.599, 20.414], [5.311, 7.841, 16.991], [2.871, 4.164, 24.511], [9.422, 2.408, 24.155], [0.386, 5.91, 22.755], [9.432, 7.414, 20.335], [8.125, 7.663, 24.528], [6.756, 4.163, 23.054], [0.068, 4.16, 24.573], [7.365, 0.666, 20.845], [2.918, 2.41, 22.554], [1.819, 0.666, 20.784], [2.872, 7.665, 24.506], [7.086, 2.458, 18.952], [8.324, 9.238, 20.47], [4.256, 5.949, 18.676], [9.42, 5.909, 24.154], [4.526, 9.619, 18.896], [8.124, 4.162, 24.528], [8.174, 9.42, 22.573], [0.605, 3.951, 18.943], [0.072, 0.66, 24.575], [1.709, 7.75, 20.909], [6.76, 0.664, 23.058], [6.196, 0.645, 17.125], [5.645, 2.413, 22.764], [6.755, 7.664, 23.055], [4.234, 4.185, 20.498], [5.632, 9.309, 15.278], [3.99, 2.844, 12.995], [7.812, 5.559, 16.514], [8.235, 2.786, 16.348], [7.806, 0.395, 14.953], [1.45, 0.602, 16.524], [2.554, 4.721, 12.58], [7.037, 9.328, 18.984], [7.318, 3.979, 14.53], [8.849, 6.901, 16.106], [0.897, 4.509, 14.872], [1.557, 9.253, 14.44], [0.408, 4.19, 17.05], [6.8, 5.974, 18.992], [9.369, 0.402, 17.354], [6.497, 8.11, 12.849], [7.932, 1.079, 16.545], [3.057, 3.813, 15.256], [4.039, 2.222, 16.517], [4.125, 5.969, 16.151], [1.973, 2.348, 18.692], [3.94, 8.029, 14.503], [4.586, 2.248, 18.889]]}, "structure_after_r2SCAN": {"cell_angstrom": [10.5, 10.5, 30.0], "elements": "O O O Si O Si O Si O O O Si Si O Si O Si O O Si O O O Si Si O O O Si Si O Si O Si O Si O Si O Si O O Si O Si O O O O Si O O O O O O O O O O Si O Si O Si O O O O O Si O Hf Hf O Hf O O O O O O Hf O Hf Hf O Hf O Hf O O O O O Hf Hf Hf O O Hf O Hf O O O O Hf Hf O O O Hf O O O Hf O O Hf O O O Hf O O O O O O Hf O Hf O O O Hf O O Hf O O Hf O Pm Pm O O O O O O Pm W Pm O O O O O W O Pm Pm O O O", "tags": "11101001101000111110100100000011100101010110010010110101001111001000111022211212212212111122111211121212112121212212112221222121211121221212122111111111111111111111111", "positions_angstrom": [[2.602, 5.915, 10.172], [1.086, 1.412, 13.889], [2.302, 9.762, 10.203], [3.048, 6.274, 8.655], [5.78, 5.531, 9.74], [3.704, 4.766, 6.189], [3.866, 1.414, 7.7], [3.543, 10.448, 11.079], [7.484, 10.069, 11.18], [5.513, 8.206, 5.575], [7.06, 5.696, 12.048], [8.765, 9.824, 6.507], [5.03, 0.634, 8.517], [2.208, 0.648, 5.751], [2.421, 7.867, 14.051], [4.601, 0.478, 9.983], [5.615, 7.039, 9.192], [7.845, 8.293, 15.3], [8.898, 1.608, 9.966], [8.962, 6.721, 6.699], [4.532, 6.449, 11.918], [8.94, 5.704, 7.978], [10.147, 10.12, 5.663], [2.917, 6.098, 11.779], [7.987, 1.631, 8.494], [7.657, 6.452, 5.728], [0.04, 3.918, 9.136], [5.44, 9.821, 7.625], [5.764, 9.775, 6.018], [8.961, 4.293, 8.775], [4.698, 9.505, 11.815], [6.218, 9.021, 11.467], [0.985, 1.405, 9.232], [3.611, 1.467, 6.099], [2.461, 5.691, 5.586], [5.874, 6.546, 12.821], [8.666, 0.412, 7.697], [10.368, 1.96, 12.972], [1.766, 6.825, 7.833], [1.025, 10.257, 9.341], [6.324, 6.992, 7.772], [8.06, 4.3, 10.105], [1.964, 0.3, 14.813], [6.371, 1.542, 8.567], [6.106, 6.777, 6.167], [9.509, 0.691, 12.383], [8.414, 3.063, 7.845], [5.112, 5.533, 5.763], [2.026, 6.652, 15.057], [1.471, 6.856, 6.224], [6.308, 8.129, 10.136], [10.11, 9.847, 10.124], [4.819, 0.511, 5.423], [5.63, 2.563, 14.408], [8.879, 8.308, 7.104], [5.816, 3.476, 11.496], [3.632, 4.993, 7.81], [3.628, 3.132, 5.777], [2.167, 7.375, 12.482], [0.435, 2.628, 11.533], [8.978, 0.157, 10.986], [9.833, 6.428, 14.289], [1.202, 9.896, 6.169], [1.726, 8.403, 5.69], [6.621, 4.666, 10.841], [1.096, 9.805, 7.774], [4.09, 7.516, 8.853], [7.354, 10.024, 5.691], [9.591, 3.166, 13.661], [3.029, 1.133, 11.945], [0.149, 2.525, 9.992], [10.402, 6.494, 5.957], [4.259, 9.407, 23.782], [9.515, 9.402, 23.794], [5.405, 0.654, 24.216], [3.221, 9.468, 20.066], [3.57, 0.569, 14.724], [0.479, 2.402, 22.398], [10.131, 2.099, 19.121], [5.731, 5.906, 22.397], [5.401, 4.157, 24.211], [4.272, 7.639, 20.191], [4.255, 5.903, 23.782], [8.261, 2.402, 22.211], [5.895, 0.62, 19.0], [1.596, 0.654, 22.68], [7.073, 4.132, 20.564], [0.63, 7.826, 18.826], [5.767, 5.828, 14.234], [8.177, 5.909, 20.132], [0.482, 9.404, 22.399], [8.256, 5.906, 22.21], [1.95, 9.318, 18.418], [1.543, 5.946, 18.68], [1.823, 4.071, 20.504], [1.591, 7.653, 22.676], [5.737, 4.2, 18.645], [3.232, 2.375, 20.07], [7.027, 7.668, 20.592], [2.965, 0.659, 24.155], [0.792, 0.618, 18.243], [0.158, 7.648, 24.209], [3.111, 5.895, 20.019], [5.401, 7.654, 24.213], [5.474, 4.14, 16.701], [10.051, 7.473, 17.1], [8.219, 0.654, 24.173], [5.658, 7.719, 18.663], [4.256, 2.403, 23.784], [10.12, 9.722, 19.272], [3.004, 5.9, 22.193], [9.443, 4.447, 19.6], [1.592, 4.152, 22.677], [3.01, 9.415, 22.194], [4.488, 0.684, 20.492], [5.736, 9.407, 22.402], [8.451, 2.59, 20.056], [5.427, 7.806, 16.693], [2.962, 4.155, 24.15], [9.513, 2.4, 23.794], [0.476, 5.901, 22.394], [9.501, 7.401, 19.947], [8.216, 7.654, 24.167], [6.847, 4.154, 22.693], [0.158, 4.151, 24.212], [7.43, 0.655, 20.497], [3.009, 2.402, 22.193], [1.882, 0.666, 20.385], [2.962, 7.656, 24.145], [7.188, 2.403, 18.574], [8.406, 9.227, 20.111], [4.342, 5.927, 18.332], [9.51, 5.9, 23.793], [4.619, 9.58, 18.581], [8.215, 4.153, 24.167], [8.265, 9.412, 22.212], [0.673, 3.972, 18.591], [0.162, 0.651, 24.214], [1.79, 7.734, 20.558], [6.851, 0.655, 22.697], [6.161, 0.615, 16.808], [5.735, 2.404, 22.403], [6.846, 7.655, 22.694], [4.324, 4.188, 20.157], [5.673, 9.327, 15.1], [4.01, 2.918, 12.911], [7.969, 5.586, 16.101], [8.241, 2.788, 16.103], [7.813, 0.403, 14.709], [1.536, 0.618, 16.341], [2.549, 4.733, 12.517], [7.138, 9.325, 18.619], [7.288, 3.988, 14.442], [8.952, 6.987, 15.721], [0.976, 4.611, 14.621], [1.624, 9.284, 14.281], [0.408, 4.243, 16.722], [6.908, 5.959, 18.622], [9.397, 0.433, 17.094], [6.476, 8.105, 12.804], [7.938, 1.083, 16.307], [3.091, 3.846, 15.059], [4.143, 2.279, 16.241], [4.168, 5.982, 15.93], [2.064, 2.41, 18.351], [4.005, 8.027, 14.339], [4.675, 2.263, 18.541]]}, "notes_on_the_results": {"known_limit": "Where our DFT code holds a lanthanide's 4f shell in the core, it uses pslibrary's PAW files with an added f projector. That projector was set by agreement with VASP, so a repeat in VASP isn't wholly independent. "}, "run_times": ["melt and quench of 2 cells with the learned potential PET-MAD, 64 runs (167 atoms): 3,200 to 5,192 s each on 4 vCPUs (AMD EPYC, Intel Xeon).", "r²SCAN relaxation in our DFT code, 128 runs (167 atoms): 168 to 844 s each on 16 vCPUs (AMD EPYC, Intel Xeon).", "HSE06 single point in our DFT code, 4 runs (167 atoms): 476 to 1,114 s each on 16 vCPUs (AMD EPYC, Intel Xeon)."]}